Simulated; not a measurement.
{"formula": "CaScBO4", "space_group": "P2_1/m", "property": "orbital make-up of the electronic states", "method": {"name": "r²SCAN, with Löwdin's projections of the states", "program": "our DFT code", "known_error": "In our tests on 61 crystals, our DFT code and VASP agreed within 0.05 eV on a centre and 1 point on a share nine times in ten, but another choice of orbitals often changes a share by 10 to 60% of itself, and typically moves a centre by 0.1 eV, or by 0.3 for an early metal's d and 0.7 for a metal's p."}, "notes": ["Our DFT code projects the states on free atoms' orbitals, made orthogonal by Löwdin's method, and our own script averages over energy, so counts and shares are approximate.", "A shell's centre is the mean energy of the middle 80% of its filled states, over all its element's atoms, and its marks are the means around their 10% and 90% points. Its count includes its share of the bonds, so a formally empty shell has one too.", "What a shell has below the lowest energy that is counted, as in the 2s bands of N, O and F, is left out, so its count can be short.", "Energies are from the valence-band top, and states are counted down to −12 eV. A shell may have gaps between its marks, so its centre is a mean and needn't be a level. Weight in a distant band can pull a mark far out, and the centre too.", "The shares of the highest filled and the lowest empty state are means over any states that are degenerate with them. Those within 0.3 eV can differ, since a flatter band nearby can outweigh that state.", "The rest of the states lies in shells that aren't named, such as most elements' outer s, or in no orbital, as between the atoms. Most metals' empty p shells aren't projected on, so their neighbours' counts and shares take in part of that weight.", "The empty d shell of Ca is projected on for the shares, and not for the counts.", "The d shells of Ca and Sc are wide enough to take in part of the neighbours' states, so their weight in the filled states can be too high.", "The remaining notes are on the crystal's structure and ground state.", "The gap in r²SCAN is typically 20 to 30% too narrow, by our tests."], "structure": {"cell": {"a": 4.837, "b": 5.055, "c": 6.23, "beta": 107.66}, "sites": [["Ca", "2e", 0.2092, 0.25, 0.4267], ["Sc", "2e", 0.2868, 0.25, 0.9574], ["B", "2e", 0.7339, 0.25, 0.8149], ["O", "2e", 0.9101, 0.25, 0.0542], ["O", "2e", 0.9231, 0.25, 0.6681], ["O", "4f", 0.4656, 0.5197, 0.2262]], "relaxed_in": "r²SCAN", "starting_structure": "a calculated one from the Alexandria database"}, "values": {"filled_shells": {"Sc 3d": {"electrons_per_atom": 1.2, "centre_eV": -2.89, "lower_mark_eV": -5.5, "upper_mark_eV": -1.2}, "B 2p": {"electrons_per_atom": 0.9, "centre_eV": -4.92, "lower_mark_eV": -5.4, "upper_mark_eV": -3.9}, "O 2p": {"electrons_per_atom": 5.0, "centre_eV": -2.68, "lower_mark_eV": -5.5, "upper_mark_eV": -0.9}}, "shares_within_0.3_eV_of_the_valence_band_top_percent": {"O 2p": 97, "Ca 3d": 1, "Sc 3d": 1, "the rest": 1}, "shares_within_0.3_eV_of_the_conduction_band_bottom_percent": {"Sc 3d": 76, "Ca 3d": 13, "O 2p": 6, "the rest": 5}, "shares_of_the_highest_filled_state_percent": {"O 2p": 99, "the rest": 1}, "shares_of_the_lowest_empty_state_percent": {"Sc 3d": 74, "Ca 3d": 16, "O 2p": 5, "the rest": 5}}, "ground_state": {"method": "r²SCAN", "program": "our DFT code", "energy_above_hull_meV_per_atom": 86, "magnetic_order": "none"}, "notes_on_the_results": {"notes": ["The remaining notes are on the crystal's structure and ground state.", "The crystal lies 86 meV per atom above another structure of this formula, a measured one (COD 7044319) in space group Pnma."]}, "run_times": {"this_property": ["Our DFT code, r²SCAN single point with density of states, 2 runs (14 atoms, 150 k-points, 1,320-point k-mesh for the density of states): 14 to 17 s each on 16 vCPUs (AMD EPYC).", "Of these, the runs added for the analysis of the shells (methods run: r²SCAN) used 4.5 vCPU-minutes.", "Of these, the runs added for the analysis of the band edges (methods run: r²SCAN) used 3.7 vCPU-minutes.", "A calculation may also rest on runs that weren't added for it."]}}